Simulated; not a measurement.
{"formula": "La2Ni4Cu5", "space_group": "Fmmm", "property": "electric field gradients and quadrupole couplings", "method": {"name": "r²SCAN", "program": "our DFT code", "known_error": "In our tests on 74 crystals, 83 quadrupole couplings of various elements lay typically 10% from the measured ones, and within 25% four times in five, though small ones can be far off."}, "notes": ["The gradients are for atoms at rest. Vzz is the tensor's principal value of largest size. A coupling is the size of eQVzz/h, for the isotope's tabulated quadrupole moment Q (Stone, IAEA, INDC(NDS)-0833, 2021). A site's number counts its element's sites in the structure's order.", "The gradient at Ni is less sure than the known error says. In our repeats of gradients over 0.3 × 10²¹ V/m² that passed our other checks, our DFT code's and VASP's sizes differed by over a quarter at 17 of 48 sites of Ni and 12 of 44 of Ir, against 4% of all others."], "caution": "Some of these results are doubtful; see the notes after them.", "structure": {"cell": {"a": 4.917, "b": 8.799, "c": 15.903}, "sites": [["La", "8i", 0, 0, 0.3633], ["Ni", "16m", 0, 0.169, 0.125], ["Cu", "4a", 0, 0, 0], ["Cu", "8e", 0.25, 0.25, 0], ["Cu", "8f", 0.25, 0.25, 0.25]], "relaxed_in": "r²SCAN", "starting_structure": "a calculated one from the Alexandria database"}, "values": {"sites": {"La": {"Vzz_1e21_V_per_m2": -9.17, "asymmetry": 0.48, "isotope": "139La", "quadrupole_coupling_size_MHz": 45.7, "highest_NQR_line_MHz": 9.55}, "Ni": {"Vzz_1e21_V_per_m2": -2.45, "asymmetry": 0.84, "isotope": "61Ni", "quadrupole_coupling_size_MHz": 9.58, "highest_NQR_line_MHz": 5.32}, "Cu1": {"Vzz_1e21_V_per_m2": 5.28, "asymmetry": 0.41, "Vzz_axis": "along a", "isotope": "63Cu", "quadrupole_coupling_size_MHz": 28.1, "highest_NQR_line_MHz": 14.4}, "Cu2": {"Vzz_1e21_V_per_m2": 4.95, "asymmetry": 0.44, "Vzz_axis": "at 90° to its shortest bond (to Ni)", "isotope": "63Cu", "quadrupole_coupling_size_MHz": 26.3, "highest_NQR_line_MHz": 13.6}, "Cu3": {"Vzz_1e21_V_per_m2": 6.48, "asymmetry": 0.23, "Vzz_axis": "along b", "isotope": "63Cu", "quadrupole_coupling_size_MHz": 34.5, "highest_NQR_line_MHz": 17.4}}}, "ground_state": {"method": "r²SCAN", "program": "our DFT code", "energy_above_hull_meV_per_atom": 78, "magnetic_order": "none"}, "notes_on_the_results": {"notes": ["By Löwdin's projections, Cu1's d orbitals hold 9.74 electrons, and dxy + dx²−y² − (dxz + dyz)/2 − dz² is −0.03, with z along the axis of Vzz; Cu2's d orbitals hold 9.74 electrons, and dxy + dx²−y² − (dxz + dyz)/2 − dz² is −0.03, with z along the axis of Vzz; Cu3's d orbitals hold 9.72 electrons, and dxy + dx²−y² − (dxz + dyz)/2 − dz² is −0.04, with z along the axis of Vzz. These counts move charge from anions to cations, so they compare only between sites with like neighbours, and to about 0.03 electron. A positive imbalance makes Vzz more positive, but uneven p orbitals, which aren't counted, often outweigh it.", "At La and Ni, a coarser mesh of k-points may change the gradient by up to a quarter, or by 0.04 × 10²¹ V/m² where it is small.", "Where the asymmetry is near 1, Vzz's sign and axis say little."]}, "run_times": {"this_property": ["Our DFT code, r²SCAN single point with electric field gradients (11 atoms, 1,296 k-points): 22 s on 16 vCPUs (Intel Xeon).", "Our DFT code, r²SCAN single point with electric field gradients (11 atoms, 480 k-points): 60 s on 4 vCPUs (Intel Xeon).", "Our DFT code, r²SCAN single point (11 atoms, 480 k-points): 68 s on 4 vCPUs (Intel Xeon).", "Together these used 14 vCPU-minutes."]}}